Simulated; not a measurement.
{"formula": "RbLaTiS4", "space_group": "P2_1/m", "property": "Bader charges", "method": {"name": "r²SCAN+rVV10, with Bader's analysis of the density", "program": "our DFT code", "known_error": "In our tests on over 100 crystals, our DFT code's and VASP's mean charges of an element differed by 0.01 e in the median, and by about 0.3 e at most, in perchlorates, where our DFT code's match a calculation with all the electrons."}, "notes": ["A Bader charge is not an oxidation state: in a salt it's usually smaller, and in an alloy it also counts how the atoms share the space.", "Our own script averages the atoms' charges, and gives any maximum of the density on a bond between two like atoms of a non-metal or metalloid to those atoms.", "The remaining notes are on the crystal's structure and ground state.", "The gap in r²SCAN+rVV10 is typically 20 to 30% too narrow, by our tests."], "structure": {"cell": {"a": 6.837, "b": 6.68, "c": 8.998, "beta": 108.36}, "sites": [["Rb", "2e", 0.2229, 0.25, 0.4353], ["La", "2e", 0.2707, 0.25, 0.9479], ["Ti", "2e", 0.7152, 0.25, 0.8169], ["S", "2e", 0.9141, 0.25, 0.0671], ["S", "2e", 0.9181, 0.25, 0.6642], ["S", "4f", 0.5076, 0.007, 0.2167]], "relaxed_in": "r²SCAN+rVV10", "starting_structure": "a calculated one from the Alexandria database"}, "values": {"mean_charges_e": {"Rb": 0.84, "La": 1.94, "Ti": 1.77, "S": -1.14}, "mean_basin_volumes_Å3": {"Rb": 28.6, "La": 21.4, "Ti": 9.8, "S": 33.7}}, "ground_state": {"method": "r²SCAN+rVV10", "program": "our DFT code", "energy_above_hull_meV_per_atom": 12, "magnetic_order": "none"}, "run_times": {"this_property": ["Our DFT code, r²SCAN+rVV10 single point with Bader charges (14 atoms, 96 k-points): 22 s on 16 vCPUs (Intel Xeon)."]}}